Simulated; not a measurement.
{"formula": "MoS2", "space_group": "P6_3/mmc", "property": "point defect", "of": {"defect": "W on Mo's site"}, "method": {"name": "HSE06 supercell at one k-point, with the atoms relaxed from where r²SCAN+rVV10 left them after a search in PBEsol, and corrected for its size, with r²SCAN+rVV10's changes of energy in a larger supercell of 114 atoms", "program": "VASP 6.6.1, with our DFT code for the band gap and the permittivities, and pydefect 0.10.1 for the correction", "known_error": "This sort of defect wasn't checked systematically, but donors' levels deeper than 0.1 eV were 0.3 eV from measured ones on average, and anion vacancies' 0.5 eV; those tests had no larger supercell and no relaxation in the hybrid."}, "notes": ["Charges from +2 to 0 were calculated, in a supercell of 54 atoms whose images lie 9.5 Å apart. There, at one mean-value k-point, away from Γ, VASP relaxed nine defect structures with PBEsol, and then, with r²SCAN+rVV10, the best at each charge that the defect held. A relaxation stops, often at its first step in the second functional, once it is predicted to gain under 4 meV more in the first or 8 meV in the second, and that gain is counted. One that runs out of steps may have up to 50 meV left. The size correction (after Kumagai and Oba) uses a static permittivity of 5.8 to 14.8 by axis.", "Only the nearest neighbours are listed, so longer bonds may be left out."], "caution": "Some of these results are doubtful; see the notes after them.", "structure": {"cell": {"a": 3.173, "c": 12.435}, "sites": [["Mo", "2c", "1/3", "2/3", 0.25], ["S", "4f", "1/3", "2/3", 0.6249]], "relaxed_in": "r²SCAN+rVV10", "starting_structure": "a measured one from the Crystallography Open Database"}, "values": {"host_band_gap_eV": 1.45, "stable_charges": [0], "further_charges_may_be_stable": true, "transition_levels": []}, "ground_state": {"method": "r²SCAN+rVV10", "program": "our DFT code", "energy_above_hull_meV_per_atom": 0, "magnetic_order": "none"}, "notes_on_the_results": {"notes": ["VASP then relaxed the perfect cell and one of the defect's structures in HSE06, on the same lattice but without dispersion forces. The perfect cell's atoms moved by up to 0.02 Å, which gained 0.19 eV, and the defect's structures were given the same moves beforehand. The valence-band top is the perfect cell's highest level, moved by r²SCAN's step from its k-point to the true top. The gap of 1.45 eV is HSE06's by our DFT code on r²SCAN's structure, less the 0.02 eV by which relaxing narrowed it at the cell's k-point.", "With r²SCAN+rVV10, VASP also relaxed the states that are stable or nearly so in a larger supercell, of 114 atoms whose images lie 13.8 Å apart, and corrected them likewise. That changed their energies by −0.01 eV at 0. HSE06 wasn't run in that cell, and its energies at those charges are given the same changes.", "The defect is neutral at every Fermi level, with no level found in the gap. No positive state was found to be stable in the gap. No negative state was found to be stable in the gap.", "Counting from the valence-band top, the study from r²SCAN+rVV10's energies, in HSE06's gap of 1.47 eV on r²SCAN's structure, has no level in the gap.", "At a charge of 0, it has 6 S at 2.39 Å, where Mo had 6 S at 2.39 Å.", "The defect's own relaxation in HSE06 gained 0.00 eV at 0.", "Where W has a partly filled d or f shell, its levels are less sure, since its starting structures and spins are r²SCAN's, and a hybrid too can misplace such a shell. No run was made at a negative charge, since the search stops where PBEsol shows no level of the defect's own for more electrons, so such a state isn't ruled out.", "The remaining notes are on the crystal's structure and ground state.", "At its size, the gap in r²SCAN+rVV10 is typically 20 to 40% too narrow, by our tests, and can be under half the real one."]}, "run_times": {"this_property": ["Our DFT code, r²SCAN single point, 2 runs (6 atoms): 4 s (98 k-points) and 9 s (432 k-points) on 4 vCPUs (Intel Xeon).", "Our DFT code, r²SCAN single point with band energies, 4 runs (6 atoms): from 7 s (98 k-points, bands at 8 k-points) to 11 s (98 k-points, bands at 79 k-points) on 4 vCPUs (Intel Xeon), summing to 34 s.", "Our DFT code, HSE06 single point with band energies (6 atoms, 243 k-points, bands at 4 k-points): 47 s on 16 vCPUs (Intel Xeon).", "Our DFT code, r²SCAN DFPT Γ-point phonons, permittivity and Born charges with their ground state (6 atoms, 243 k-points, 243-point k-mesh for the density and further k-points of its own for the field's response): 12 s on 16 vCPUs (Intel Xeon).", "pydefect, finite-size charge corrections, 3 runs: 2 s each on 4 vCPUs (AMD EPYC), summing to 6 s.", "Its runs, timed or not, include those on the perfect crystal, and the semilocal search for the defect's structures."]}}